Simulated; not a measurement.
{"formula": "Ta6FeRu", "space_group": "I4/mmm", "property": "Mössbauer parameters", "of": {"nucleus": "99Ru"}, "method": {"name": "r²SCAN", "program": "dft", "known_error": "In our tests its isomer shifts missed 11 measured ones by 0.06 mm/s on average, of a range of 1.9."}, "notes": ["The parameters are for atoms at rest. Velocities are for the γ ray of 89.4 keV. The coupling is eQVzz, for the excited level's tabulated quadrupole moment Q of +231 mb (Stone, IAEA, INDC(NDS)-0833, 2021).", "The hyperfine field rests on the calculated magnetic order, leaves out its orbital and dipolar parts, which can be as large, and isn't given as a value. In our tests on two oxides, with parallel spins, it was 0.9 and 2.9 times the measured one.", "The isomer shift is against Ru metal, from the density at the nucleus by a straight line that is fitted to the measured shifts of 11 sites. Four of those are complex ions, which we calculated in salts of our own choice. We haven't compared this nucleus's calculated couplings with measured ones.", "Spin–orbit coupling is left out, which can move the gradients at and beside Ta. In our tests it moved some heavy elements' by next to nothing, and Bi's in Bi₂Se₃ by over half.", "The gradients are those of the magnetic state, whose order, uneven filling of the orbitals or slight distortion can give a site a gradient or an asymmetry that the structure's symmetry forbids.", "The remaining notes are on the crystal's structure and ground state.", "r²SCAN puts the magnetic metals Cr, Fe and Co too low in energy beside many of their compounds, so one that has been made can seem unstable, most of all where that element is among its competing phases.", "r²SCAN can give a metal moments that are too large, or that the real one lacks, and can choose the wrong order."], "structure": {"cell": {"a": 4.512, "c": 13.041}, "sites": [["Ta", "4e", 0, 0, 0.2491], ["Ta", "8g", 0, 0.5, 0.1188], ["Fe", "2a", 0, 0, 0], ["Ru", "2b", 0, 0, 0.5]], "relaxed_in": "r²SCAN", "starting_structure": "a calculated one from the Alexandria database"}, "values": {"sites": {"Ru": {"isomer_shift_mm_per_s": 0.17, "quadrupole_coupling_mm_per_s": -0.57, "Vzz_1e21_V_per_m2": -7.33, "asymmetry": 0, "Vzz_axis": "along c", "contact_hyperfine_field_T": null}}}, "ground_state": {"method": "r²SCAN", "program": "dft", "energy_above_hull_meV_per_atom": 38, "magnetic_order": "antiferromagnetic"}, "notes_on_the_results": {"notes": ["At Ru the calculation gives a contact hyperfine field of size 15.2 T.", "By Löwdin's projections, Ru's d orbitals hold 7.31 electrons, and dxy + dx²−y² − (dxz + dyz)/2 − dz² is 0.00, with z along the axis of Vzz. These counts move charge from anions to cations, so they compare only between sites with like neighbours, and to about 0.03 electron. A positive imbalance makes Vzz more positive, but uneven p orbitals, which aren't counted, often outweigh it."]}, "run_times": {"this_property": ["r²SCAN single point with electric field gradients, 2 runs (16 atoms, spin-polarised): 33 s (324 k-points) and 48 s (726 k-points) on 16 vCPUs (AMD EPYC).", "r²SCAN single point (16 atoms, 392 k-points, spin-polarised): 55 s on 16 vCPUs (AMD EPYC).", "Together these used 36 vCPU-minutes."]}}